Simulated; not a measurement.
{"formula": "Cr2Rh3", "space_group": "I4/mmm", "property": "altermagnetism and spin splitting", "method": {"name": "r²SCAN", "program": "dft", "known_error": "Its classing of a given order agreed with a second analysis for all 137 antiferromagnets in our tests, so it is as sure as the calculated order and structure."}, "notes": ["In the calculated order, spins are opposed in all of the Cr–Cr pairs at 2.69 Å and in none at 3.70 Å. The real crystal's pattern can be another.", "The remaining notes are on the crystal's structure and ground state.", "r²SCAN puts the magnetic metals Cr, Fe and Co too low in energy beside many of their compounds, so one that has been made can seem unstable, most of all where that element is among its competing phases.", "r²SCAN can give a metal moments that are too large, or that the real one lacks, and can choose the wrong order.", "r²SCAN's large moments on Cr made several metals' volumes over 5% too large in our tests."], "values": {"is_altermagnet": false, "largest_spin_moment_within_a_sphere_μB": 2.74}, "structure": {"cell": {"a": 2.695, "c": 18.638}, "sites": [["Cr", "4e", 0, 0, 0.4008], ["Rh", "2a", 0, 0, 0], ["Rh", "4e", 0, 0, 0.1976]], "relaxed_in": "r²SCAN", "starting_structure": "a calculated one from the Alexandria database"}, "ground_state": {"method": "r²SCAN", "program": "dft", "energy_above_hull_meV_per_atom": 30, "magnetic_order": "antiferromagnetic"}, "notes_on_the_results": {"notes": ["It isn't an altermagnet, since a translation takes one spin's atoms to the other's, which makes the two spins' bands the same at every k-point. None of the orders that were searched is one."]}}